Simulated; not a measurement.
{"formula": "KCuPaSe4", "space_group": "P2_1/m", "property": "plasma frequency and Fermi velocity", "method": {"name": "r²SCAN+rVV10", "program": "The DFT code and BoltzTraP2 26.3.1", "known_error": "In our tests on 28 metals, its plasma frequencies missed the measured ones by 13% in the median and were mostly too high, most of all in the magnets Fe and FeSn, at 1.7 and 2.6 times the measured."}, "notes": ["BoltzTraP2 interpolated the bands from 1208 irreducible k-points. The sums over the Fermi surface are at 300 K, without spin–orbit coupling. The plasma frequency is Drude's, unscreened. All electrons are taken to have one mean free path λ, which isn't calculated. Correlations that make electrons heavier are left out.", "In reality an actinide's 5f bands are much changed by spin–orbit coupling and by correlation, which are left out, so these figures are only a rough guide wherever those bands reach the Fermi level.", "The remaining notes are on the crystal's structure and ground state.", "Few compounds of Pa have been made, so a missing competing phase is likelier than usual."], "caution": "Some of these results are doubtful; see the notes after them.", "values": {"plasma_frequency_eV": 2.47, "rms_fermi_velocity_1e5_m_per_s": 7.1, "resistivity_times_mean_free_path_1e-16_ohm_m2": 57.7, "lowest_plasma_frequency_eV": 0.06, "highest_plasma_frequency_eV": 4.27, "resistivity_times_mean_free_path_along_best_axis_1e-16_ohm_m2": 19.2, "resistivity_times_mean_free_path_along_worst_axis_1e-16_ohm_m2": null}, "structure": {"cell": {"a": 6.924, "b": 5.837, "c": 9.076, "beta": 108.48}, "sites": [["K", "2e", 0.2608, 0.25, 0.4469], ["Cu", "2e", 0.7541, 0.25, 0.8239], ["Pa", "2e", 0.2294, 0.25, 0.9378], ["Se", "2e", 0.9324, 0.25, 0.0925], ["Se", "2e", 0.9455, 0.25, 0.6522], ["Se", "4f", 0.4789, 0.5119, 0.7914]], "relaxed_in": "r²SCAN+rVV10", "starting_structure": "a calculated one from the Alexandria database"}, "ground_state": {"method": "r²SCAN+rVV10", "program": "dft", "energy_above_hull_meV_per_atom": 0, "magnetic_order": "none"}, "notes_on_the_results": {"notes": ["The plasma frequency is 4.27 eV along b, 0.12 at 7° from a and 0.06 at 7° from the normal to the ab plane, with a root mean square of 2.47. On their own k-mesh, these sums have 0.11 states per eV and atom at the Fermi level.", "The resistivity times λ is 19.2 × 10⁻¹⁶ Ω m² along b, 24000 at 8° from a and over 100000 at 8° from the normal to the ab plane, with a harmonic mean of 57.7. A product of over 999 isn't given as a value, since it is only rough, and the k-mesh's noise can make it far too low.", "A plasma frequency under 0.2 eV may be mostly the k-mesh's noise.", "Its free electrons move almost only along one direction. Such a metal often opens a gap by a Peierls distortion, which needs a larger cell or less symmetry than the relaxation allows."]}, "run_times": {"this_property": ["r²SCAN+rVV10 single point with band energies, 7 runs (14 atoms, 144 k-points): from 16 s (bands at 64 k-points) to 95 s (bands at 1,208 k-points) on 16 vCPUs (Intel Xeon), summing to 5.3 min.", "BoltzTraP2, band interpolation and Boltzmann transport, 4 runs (14 atoms, 2 bands): from 1 s (64 irreducible k-points) to 5 s (1,208 irreducible k-points) on 4 vCPUs (AMD EPYC), summing to 10 s.", "Together these used 85 vCPU-minutes."]}}